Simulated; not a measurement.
{"property": "binding of a point defect to a dislocation", "host": "SiC", "host_structure": "4H", "dislocation": "Frank partial of vacancy type", "burgers_vector": "1/4[0001], 2.52 Å long", "line": "⟨11-20⟩", "fault_plane": "(0001)", "core": "Si core", "form": "a bonding that a classical potential proposed, split or spread over 6 Å", "defect": "Sc in place of Si", "series": ["Substitutes for Si, and its vacancy, at the Frank partial of vacancy type (Si core) in 4H-SiC, by defect", "Sc in place of Si at the dislocations of 4H-SiC, by dislocation"], "definition": "The defect's energy in the perfect crystal less that at its best place found at the core, each over the same cell without it, so that a positive value means attraction. The defect is defined by the atoms added and removed, and may take any shape. The main value has the Fermi level at the middle of each method's own gap, and on each side the charge that HSE06 makes stable there, among those found. The cores' own bands keep their filling.", "cell": "A periodic cell of 720 atoms, 12.3 Å long along the line, has two straight dislocations of opposite sign, joined by a ribbon of Frank stacking fault. Each lies 16 Å from the nearest other, and the cell was strained to cancel its mean stress, except along the line. The two cores are chemically unlike. One dislocation takes the defect.", "method": "Plane-wave PAW DFT in our DFT code, at 0 K, with no vibrations or spin–orbit coupling. Every run has a cutoff of 330 eV (the middle of its fade, and below the program's default for many elements) and Gaussian smearing of 0.01 eV. r²SCAN relaxed the structures, at its own lattice. The values in HSE06 and a dielectric-dependent r²SCAN hybrid (15.1% exact exchange, which is 1/ε∞ in r²SCAN) are single points on those. Each supercell's energy follows our DFT code's search for lower electronic states, magnetic ones included. The reference is a perfect supercell of 768 atoms with the same length along the line. Forces are under 0.02 eV/Å, at the k-point (¼, ¼, ¼). Charged cells have Kumagai and Oba's correction, with r²SCAN's static permittivity (a mean of 10.0), and the two cells are aligned by the potential at the atoms farthest from the cores. A charge counts only where our own test finds its carriers bound to the defect, and not spread through the cell or along a core. A carrier that only a hybrid's own relaxation would trap is missed.", "search": "At the core the learned potential PET-MAD made 58 relaxations, from unlike sites and from random leaps. At each charge of the main search another learned potential relaxed 38 starts. DFT relaxed 14 structures: the lowest of those and some sites picked for their strain or bonding, and at other charges its own lowest and some with a bond opened. The perfect crystal was searched likewise, with 6 in DFT.", "known_errors": "This kind of calculation missed its small check against measurements. In Si, r²SCAN binds neutral O 44% and neutral B 90% more strongly than measured, and neutral Au 53% more weakly, though measurements average over sites. A weaker check of sites, mostly against images of nitride alloys, passed with 9 of 10: in eight cases in GaN, AlN and diamond (four from one experiment) r²SCAN puts the solute on the observed side of the core, as its size alone would, and in GaN it picks the dislocation that gathers more Al, but not the one that gathers more Mg. Binding energies in other hosts, and the charge levels, are unchecked. In 15 repeats, a cell with 1.8 times the atoms changed r²SCAN's binding by 0.025 eV (3%) on average, and by up to 0.08 eV (20%) for a charged dopant in GaAs. In 5, a longer line changed it by 0.016 eV (1%) on average. In 29 random cases, two searches from different seeds, one twice as wide and neither with exchanges of atoms, gave main values within 0.05 eV in 25. For a vacancy and an interstitial in SiC they differed by 0.6 and 0.7 eV (19 and 66%). In 6 cases the energy at some charge differed by over 0.1 eV, so the other charges and the levels are less sure. On 67 bindings in 14 semiconductors, r²SCAN in VASP differed by 0.024 eV (2%) on average, and at most by 0.18 eV (43%), for Cu in InP. That leaves out five in which VASP ended in another spin state, and those in which it gave no value. In 58 tests of r²SCAN, PBEsol and RPBE on small cells, these settings gave forces within 0.5% of those at 600 eV with the default cores.", "doubts": ["Some of these results are doubtful; see the notes after them."], "charge": {"at_the_core": 0, "in_the_perfect_crystal": -1}, "binding_energy_eV": {"r²SCAN": 2.31, "HSE06": 2.4, "dielectric-dependent r²SCAN hybrid": 2.37}, "second_code": {"about": "r²SCAN single points on the same structures and k-points, in VASP at 520 eV with its own PAW files and from the same starting moments, with the charge −1 on both sides.", "binding_eV": {"VASP": 2.14, "our DFT code": 2.13}}, "by_charge": {"+3": {"r²SCAN at the core": "changes the other dislocation's bonds, probably by passing carriers to it", "r²SCAN in the perfect crystal": "not calculated"}, "+1": {"r²SCAN at the core": "3 C at 2.17–2.27 Å, 0.0 μB", "r²SCAN in the perfect crystal": "leaves holes in a band"}, "0": {"r²SCAN at the core": "3 C at 2.18–2.27 Å, 1.0 μB", "r²SCAN in the perfect crystal": "4 C at 2.10–2.15 Å, 1.0 μB", "binding_eV": {"r²SCAN": 3.37, "HSE06": 3.52}}, "−1": {"r²SCAN at the core": "3 C at 2.19–2.27 Å, 0.0 μB", "r²SCAN in the perfect crystal": "4 C at 2.11–2.14 Å, 0.0 μB", "binding_eV": {"r²SCAN": 2.13, "HSE06": 2.12}}}, "charge_levels": {"about": "Transitions between the charges that count, in eV above the perfect crystal's valence edge, so with no shallow, hydrogen-like ones. HSE06 has only the charges that r²SCAN makes stable in or near its gap, at the core or in the crystal. The core's are given only within the window in which the clean core stays neutral, as judged by the clean array's bands and by opening a bond to trap two carriers.", "r²SCAN": {"crystal's_gap": 2.61, "in_the_perfect_crystal": {"0/−1": 0.24}, "window": [0.57, 1.74], "at_the_core": {"+1/0": 0.87, "0/−1": 1.48}, "binding_eV_with_the_Fermi_level_at_the_window's_ends": [3.34, 2.13]}, "HSE06": {"crystal's_gap": 3.14, "in_the_perfect_crystal": {"0/−1": 0.45}, "window": [0.59, 2.27], "at_the_core": {"+1/0": 1.31, "0/−1": 1.86}, "binding_eV_with_the_Fermi_level_at_the_window's_ends": [4.1, 2.12]}}, "structures_in_r²SCAN": {"about": "Of the main states. Atoms are given in Å from the guest, with z along the line, and at the core y normal to (0001). The crystal's nearest neighbours are 1.89 Å apart. A Löwdin charge depends on its basis, and suits only a comparison of the two places.", "clean_core": {"period_ang": 3.08, "in_6.16_ang_of_line": {"rings_of_3_4_5_or_7_atoms": {"5": 6, "7": 10}, "atoms_without_their_four_usual_neighbours": {"Si bonded to 3 C and 1 Si": 8}}, "shortest_and_longest_bonds_ang": {"Si–C": [1.82, 2.07], "Si–Si": [2.26, 2.51]}, "least_and_greatest_bond_angle_deg": [85, 136]}, "at_the_core": {"ang_from_the_core's_middle": 1.7, "side": "away from the extra half-plane (stretched)", "clean_site's_Voronoi_volume_percent_over_the_crystal's": 13.7, "clean_site's_neighbours": {"C": 4}, "electron's_potential_energy_at_the_clean_site_over_the_far_atoms'_eV": -0.33, "nearest_atoms": "3 C at 2.18–2.27 Å", "ang_off_its_site": 0.36, "host_atoms_that_moved_over_0.3_bonds": 2, "Lowdin_charge_e": 1.14, "moment_added_to_the_cell_muB": 1.0, "guest's_Hirshfeld_moment_muB": 0.01, "atoms": ["Sc 0.00 0.00 0.00", "C 1.27 -0.76 1.60", "C 1.24 -0.76 -1.63", "C 0.42 2.23 0.01", "C -2.89 0.39 0.00", "Si 0.38 0.11 3.06", "Si 0.34 0.12 -3.10", "Si -2.57 0.98 1.79", "Si -2.96 -1.44 0.00", "Si -2.60 0.98 -1.82", "Si -0.35 2.96 -1.53", "Si -0.34 2.96 1.55"]}, "in_the_perfect_crystal": {"nearest_atoms": "4 C at 2.11–2.14 Å", "ang_off_its_site": 0.08, "host_atoms_that_moved_over_0.3_bonds": 0, "Lowdin_charge_e": 1.06, "moment_added_to_the_cell_muB": 0.0, "charge_correction_eV": 0.07, "atoms": ["Sc 0.00 0.00 0.00", "C 1.02 -0.63 -1.74", "C 1.02 -0.63 1.74", "C -2.02 -0.63 0.00", "C 0.01 2.14 0.00", "C 0.00 -3.03 0.00", "Si -1.82 -2.45 0.00", "Si 0.92 -2.45 1.58", "Si 0.92 -2.45 -1.58", "Si 0.02 0.07 3.10", "Si 0.02 0.07 -3.10", "Si -2.70 0.07 1.54", "Si -2.70 0.07 -1.54", "Si 2.70 0.07 1.57", "Si 2.70 0.07 -1.57", "Si -0.88 2.62 1.53", "Si -0.88 2.62 -1.53", "Si 1.78 2.62 0.00"]}}, "notes_on_the_results": {"doubts": ["With the guest replaced by Si again, the dislocation relaxed up to 0.34 eV below the clean cell in r²SCAN. In every method such a fall is taken off the binding of each state whose core has changed in that way, which for the main one is 0.34 eV in r²SCAN, 0.34 eV in HSE06 and 0.41 eV in the dielectric-dependent r²SCAN hybrid. A state that is only about halfway there is unsure by the whole fall, and a level includes any difference between its two charges' falls."]}, "run_times": ["r²SCAN relaxation of the host alone in the dipole's cell, with a search for lower electronic states, in our DFT code (720 atoms): 504 s on 16 vCPUs (AMD EPYC).", "a search of a defect's sites and shapes, with the learned potential PET-MAD, 2 runs (720 to 768 atoms): 194 to 261 s each on 16 vCPUs (Intel Xeon).", "r²SCAN relaxation of the defect in the dipole's cell, with a search for lower electronic states, in our DFT code, 14 runs (720 atoms): 37 to 54 s each on one H100.", "relaxations with a learned potential, and not DFT, 7 runs (720 to 768 atoms): 7 to 14 s each on one shared H100.", "r²SCAN relaxation of the host after the guest has left, in the dipole's cell, with a search for lower electronic states, in our DFT code, 3 runs (720 atoms): 31 s each on one H100.", "HSE06 single point of the defect in the dipole's cell, with a search for lower electronic states, in our DFT code, 3 runs (720 atoms): 45 to 50 s each on one H100.", "HSE06 single point of the host alone in the dipole's cell, with a search for lower electronic states, in our DFT code (720 atoms): 39 s on one H200.", "HSE06 single point of the host after the guest has left, in the dipole's cell, with a search for lower electronic states, in our DFT code (720 atoms): 41 s on one H100.", "r²SCAN relaxation of carriers that the clean core traps, in the dipole's cell, with a search for lower electronic states, in our DFT code, 2 runs (720 atoms): 547 to 781 s each on 16 vCPUs (AMD EPYC).", "HSE06 single point of carriers that the clean core traps, in the dipole's cell, with a search for lower electronic states, in our DFT code (720 atoms): 39 s on one H200.", "dielectric-dependent r²SCAN hybrid single point of the defect in the dipole's cell, with a search for lower electronic states, in our DFT code (720 atoms): 71 s on one H100.", "dielectric-dependent r²SCAN hybrid single point of the host alone in the dipole's cell, with a search for lower electronic states, in our DFT code (720 atoms): 57 s on one H200.", "dielectric-dependent r²SCAN hybrid single point of the host after the guest has left, in the dipole's cell, with a search for lower electronic states, in our DFT code (720 atoms): 58 s on one H100.", "r²SCAN relaxation of the host alone in the perfect supercell, with a search for lower electronic states, in our DFT code (768 atoms): 617 s on 16 vCPUs (AMD EPYC).", "r²SCAN relaxation of the defect in the perfect supercell, with a search for lower electronic states, in our DFT code, 6 runs (768 atoms): 31 to 167 s each on one H100.", "HSE06 single point of the defect in the perfect supercell, with a search for lower electronic states, in our DFT code, 2 runs (768 atoms): 49 to 53 s each on one H100.", "HSE06 single point of the host alone in the perfect supercell, with a search for lower electronic states, in our DFT code (768 atoms): 44 s on one H200.", "dielectric-dependent r²SCAN hybrid single point of the defect in the perfect supercell, with a search for lower electronic states, in our DFT code (768 atoms): 68 s on one H100.", "dielectric-dependent r²SCAN hybrid single point of the host alone in the perfect supercell, with a search for lower electronic states, in our DFT code (768 atoms): 69 s on one H200."]}